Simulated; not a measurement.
{"formula": "Be2SnGeP4", "space_group": "I-4", "property": "Seebeck coefficient against doping and temperature", "of": {"carriers": "electrons"}, "method": {"name": "Boltzmann equation at a constant relaxation time, on r²SCAN's bands with spin–orbit coupling", "program": "The DFT code and BoltzTraP2 26.3.1"}, "notes": ["BoltzTraP2 interpolated the bands from 419 k-points that symmetry leaves distinct, and misses further points near the edges by about 1 meV.", "Each mass is that of one parabolic band with as many electrons and the same conductivity or Seebeck coefficient.", "The values without an axis are for grains of all orientations side by side.", "While one sign of carrier conducts, the coefficient depends on how the relaxation time changes with energy, and not on its length. The second set of values has scattering in proportion to the density of states, which in doped crystals missed measurements by more, nearly always falling short, and sometimes had the wrong sign.", "Doping only moves the Fermi level in the static crystal's bands, which is crude at 10²¹ per cm³. Phonon drag and polarons are left out, and whether the crystal can be so doped or so heated isn't calculated.", "The remaining notes are on the crystal's structure and ground state.", "The gap in r²SCAN is typically 20 to 30% too narrow, by our tests."], "caution": "Some of these results are doubtful; see the notes after them.", "structure": {"cell": {"a": 5.298, "c": 10.646}, "sites": [["Be", "2a", 0, 0, 0], ["Be", "2c", 0, 0.5, 0.25], ["Sn", "2b", 0, 0, 0.5], ["Ge", "2d", 0, 0.5, 0.75], ["P", "8g", 0.2121, 0.235, 0.1302]], "relaxed_in": "r²SCAN", "starting_structure": "a calculated one from the Open Quantum Materials Database"}, "values": {"net_doping_per_cm3": [1e+18, 1e+19, 1e+20, 1e+21], "seebeck_coefficient_microvolt_per_K": {"300 K": [-442, -250, -102, -43], "600 K": [-554, -358, -183, -85], "900 K": [-622, -434, -250, -124]}, "seebeck_coefficient_with_scattering_by_density_of_states_microvolt_per_K": {"300 K": [-378, -188, -53, -12], "600 K": [-477, -282, -111, -28], "900 K": [-534, -344, -161, -49]}, "seebeck_coefficient_by_axis_microvolt_per_K": {"a": {"300 K": [-445, -253, -101, -41], "600 K": [-553, -357, -180, -82], "900 K": [-620, -430, -245, -120]}, "c": {"300 K": [-420, -228, -112, -50], "600 K": [-562, -368, -208, -102], "900 K": [-638, -465, -283, -145]}}, "conductivity_over_relaxation_time_1e18_per_ohm_m_s": {"300 K": [0.068, 0.67, 5.7, 43], "600 K": [0.058, 0.58, 5.3, 44], "900 K": [0.053, 0.52, 5.0, 44]}, "conductivity_over_relaxation_time_by_axis_1e18_per_ohm_m_s": {"a": {"300 K": [0.091, 0.89, 7.8, 55], "600 K": [0.078, 0.77, 7.1, 56], "900 K": [0.07, 0.69, 6.6, 56]}, "c": {"300 K": [0.024, 0.23, 1.6, 20], "600 K": [0.019, 0.19, 1.8, 21], "900 K": [0.019, 0.19, 1.9, 21]}}, "undoped_seebeck_coefficient_microvolt_per_K": {"600 K": 80, "900 K": 85}, "undoped_seebeck_coefficient_with_scattering_by_density_of_states_microvolt_per_K": {"600 K": 15, "900 K": 5}, "undoped_seebeck_coefficient_by_axis_microvolt_per_K": {"a": {"600 K": -67, "900 K": -19}, "c": {"600 K": 624, "900 K": 451}}, "undoped_conductivity_over_relaxation_time_1e18_per_ohm_m_s": {"600 K": 9.1e-05, "900 K": 0.0075}, "undoped_conductivity_over_relaxation_time_by_axis_1e18_per_ohm_m_s": {"a": {"600 K": 0.00011, "900 K": 0.0088}, "c": {"600 K": 5.8e-05, "900 K": 0.005}}, "undoped_carriers_of_each_sign_per_cm3": {"600 K": 740000000000000.0, "900 K": 6.6e+16}, "fermi_level_above_the_conduction_band_bottom_eV": {"300 K": [-0.07, 0.0, 0.1, 0.35], "600 K": [-0.2, -0.08, 0.07, 0.34], "900 K": [-0.36, -0.18, 0.02, 0.31]}, "conductivity_mass_in_electron_masses": {"300 K": [0.41, 0.42, 0.49, 0.65], "600 K": [0.48, 0.49, 0.53, 0.64], "900 K": [0.54, 0.54, 0.56, 0.64]}, "seebeck_mass_in_electron_masses": {"300 K": [0.67, 0.68, 0.79, 1.4], "600 K": [0.8, 0.81, 0.89, 1.5], "900 K": [0.97, 0.98, 1.0, 1.6]}, "highest_power_factor_over_relaxation_time_1e10_W_per_m_K2_s": {"300 K": 7.9, "600 K": 32, "900 K": 68}, "doping_at_that_power_factor_per_cm3": {"300 K": 1e+21, "600 K": 1e+21, "900 K": 1e+21}, "seebeck_coefficient_at_that_power_factor_microvolt_per_K": {"300 K": -43, "600 K": -85, "900 K": -124}, "with_a_coefficient_of_at_least_100_microvolt_per_K": {"highest_power_factor_over_relaxation_time_1e10_W_per_m_K2_s": {"300 K": 5.9, "600 K": 25}, "doping_at_that_power_factor_per_cm3": {"300 K": 1e+20, "600 K": 5e+20}, "seebeck_coefficient_at_that_power_factor_microvolt_per_K": {"300 K": -102, "600 K": -101}}, "gap_of_these_bands_eV": 1.14}, "ground_state": {"method": "r²SCAN", "program": "dft", "energy_above_hull_meV_per_atom": 15, "magnetic_order": "none"}, "notes_on_the_results": {"notes": ["The bands have a gap of 1.14 eV, against a gap of 1.17 eV without spin–orbit coupling.", "Within 0.3 eV of their bottom, the conduction bands have minima at a point near k = (0, 0, 0.81) (2 valleys). Here k is in the reciprocal axes of the conventional cell. Valleys with a barrier of under 15 meV between them count as one.", "The undoped values hang on the gap, and the coefficient above all on the assumption that electrons and holes have the same relaxation time. At 600 and 900 K they hold only for a perfect crystal, since a real one's defects can outnumber so few carriers. At 600 K the coefficient can be tens of μV/K off, since the sums count no state over 18 kT from the Fermi level. At 300 K the gap is too wide for the sums to give them.", "The highest power factor is sought among the dopings of 10¹⁷ to 10²¹ per cm³ that give the coefficient the carriers' own sign, and leave the Fermi level within 0.5 eV of the gap. At 300, 600 and 900 K it is still rising at one of those limits. At 300 and 600 K its coefficient is under 100 μV/K in size, so the carriers' own conduction of heat would leave a poor thermoelectric."], "on_the_method": {"known_error": "In our only tests with gaps over 1 eV in r²SCAN, on three oxides and TiCoSb, whose gaps reach 2.2 eV, it fell short of all 14 measured coefficients, typically by a third."}}, "run_times": {"this_property": ["r²SCAN+SOC single point with band energies, 4 runs (8 atoms, 75 k-points): from 13 s (bands at 38 k-points) to 44 s (bands at 228 k-points) on 16 vCPUs (AMD EPYC), summing to 1.7 min.", "BoltzTraP2, band interpolation and Boltzmann transport (8 atoms, 16 bands, 419 irreducible k-points): 30 s on 4 vCPUs (AMD EPYC).", "BoltzTraP2, band interpolation and search for valleys (8 atoms, 16 bands, 419 irreducible k-points): 41 s on 4 vCPUs (AMD EPYC).", "Together these used 32 vCPU-minutes."]}}